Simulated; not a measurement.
{"formula": "V2Rh2Au", "space_group": "P4/mbm", "property": "Bader charges", "method": {"name": "r²SCAN, with Bader's analysis of the density", "program": "our DFT code", "known_error": "In our tests on over 100 crystals, our DFT code's and VASP's mean charges of an element differed by 0.01 e in the median, and by about 0.3 e at most, in perchlorates, where our DFT code's match a calculation with all the electrons."}, "notes": ["A Bader charge is not an oxidation state: in a salt it's usually smaller, and in an alloy it also counts how the atoms share the space.", "Our own script averages the atoms' charges, and gives any maximum of the density on a bond between two like atoms of a non-metal or metalloid to those atoms.", "Electrons between the atoms, as in an electride, count as an atom's unless the density has a maximum there.", "The values leave out spin–orbit coupling.", "The remaining notes are on the crystal's structure and ground state.", "r²SCAN can give a metal moments that are too large, or that the real one lacks, and can choose the wrong order."], "structure": {"cell": {"a": 7.276, "c": 2.774}, "sites": [["V", "4g", 0.1628, 0.6628, 0], ["Rh", "4h", 0.3671, 0.8671, 0.5], ["Au", "2b", 0, 0, 0.5]], "relaxed_in": "r²SCAN", "starting_structure": "a calculated one from the Alexandria database"}, "values": {"mean_charges_e": {"V": 1.2, "Rh": -0.93, "Au": -0.54}, "mean_basin_volumes_Å3": {"V": 9.8, "Rh": 17.1, "Au": 19.8}}, "ground_state": {"method": "r²SCAN", "program": "our DFT code", "energy_above_hull_meV_per_atom": 81, "magnetic_order": "antiferromagnetic"}, "run_times": {"this_property": ["Our DFT code, r²SCAN single point with Bader charges (20 atoms, 288 k-points, spin-polarised): 52 s on 16 vCPUs (AMD EPYC)."]}}